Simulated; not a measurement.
{"formula": "LaBi2Cu2O4Te2", "space_group": "I4/mmm", "property": "orbital make-up of the electronic states", "method": {"name": "r²SCAN+rVV10, with Löwdin's projections of the states", "program": "our DFT code", "known_error": "In our tests on 61 crystals, our DFT code and VASP agreed within 0.05 eV on a centre and 1 point on a share nine times in ten, but another choice of orbitals often changes a share by 10 to 60% of itself, and typically moves a centre by 0.1 eV, or by 0.3 for an early metal's d and 0.7 for a metal's p."}, "notes": ["Our DFT code projects the states on free atoms' orbitals, made orthogonal by Löwdin's method, and our own script averages over energy, so counts and shares are approximate.", "A shell's centre is the mean energy of the middle 80% of its filled states, over all its element's atoms, and its marks are the means around their 10% and 90% points. Its count includes its share of the bonds, so a formally empty shell has one too.", "What a shell has below the lowest energy that is counted, as in the 2s bands of N, O and F, is left out, so its count can be short.", "Energies are from the Fermi level, and states are counted down to −12 eV, or −17 for Bi 6s and Te 5s. A shell may have gaps between its marks, so its centre is a mean and needn't be a level. Weight in a distant band can pull a mark far out, and the centre too.", "Densities of states are of both spins, and are converged to about 5%, except beside narrow peaks and in dips. Those at the Fermi level are averaged over about 0.1 eV, so beside a steep edge they take in its tail.", "The rest of the states lies in shells that aren't named, such as most elements' outer s, or in no orbital, as between the atoms. Most metals' empty p shells aren't projected on, so their neighbours' counts and shares take in part of that weight.", "The d shell of La is wide enough to take in part of the neighbours' states, so its weight in the filled states and at the Fermi level can be too high.", "The f shell of La is empty in the free atom, so its count is mixed in from other states, and its weight in the filled states and at the Fermi level depends much on the projection.", "These states are calculated without spin–orbit coupling, which would split Bi 6p and Te 5p."], "structure": {"cell": {"a": 3.977, "c": 26.357}, "sites": [["La", "2a", 0, 0, 0], ["Bi", "4e", 0, 0, 0.4029], ["Cu", "4d", 0, 0.5, 0.25], ["O", "8g", 0, 0.5, 0.0572], ["Te", "4e", 0, 0, 0.1865]], "relaxed_in": "r²SCAN+rVV10", "starting_structure": "a calculated one from the Open Quantum Materials Database"}, "values": {"filled_shells": {"La 5d": {"electrons_per_atom": 1.1, "centre_eV": -4.28, "lower_mark_eV": -6.1, "upper_mark_eV": -2.7}, "La 4f": {"electrons_per_atom": 0.2, "centre_eV": -3.06, "lower_mark_eV": -5.2, "upper_mark_eV": -2.2}, "Bi 6s": {"electrons_per_atom": 1.7, "centre_eV": -9.91, "lower_mark_eV": -11.8, "upper_mark_eV": -3.0}, "Bi 6p": {"electrons_per_atom": 1.5, "centre_eV": -4.83, "lower_mark_eV": -6.3, "upper_mark_eV": -2.4}, "Cu 3d": {"electrons_per_atom": 9.8, "centre_eV": -2.68, "lower_mark_eV": -3.9, "upper_mark_eV": -1.3}, "O 2p": {"electrons_per_atom": 4.9, "centre_eV": -3.68, "lower_mark_eV": -6.1, "upper_mark_eV": -2.3}, "Te 5s": {"electrons_per_atom": 1.8, "centre_eV": -11.54, "lower_mark_eV": -12.3, "upper_mark_eV": -7.3}, "Te 5p": {"electrons_per_atom": 4.7, "centre_eV": -3.01, "lower_mark_eV": -5.4, "upper_mark_eV": -0.7}}, "states_at_the_fermi_level_per_eV_per_atom": 0.18, "mean_states_per_eV_per_atom_in_ranges_from_the_fermi_level": {"−1.5 to 0 eV": 0.38, "−0.3 to 0 eV": 0.18, "0 to 0.3 eV": 0.16, "0 to 1.5 eV": 0.078}, "shares_at_the_fermi_level_percent": {"Te 5p": 58, "Cu 3d": 26, "Bi 6p": 6, "O 2p": 3, "Bi 6s": 2, "Te 5s": 2, "the rest": 3}, "states_at_the_fermi_level_per_eV_per_atom_of_its_element": {"La 5d": 0.007, "La 4f": 0.002, "Bi 6s": 0.018, "Bi 6p": 0.061, "Cu 3d": 0.26, "O 2p": 0.017, "Te 5s": 0.016, "Te 5p": 0.57}}, "ground_state": {"method": "r²SCAN+rVV10", "program": "our DFT code", "energy_above_hull_meV_per_atom": 0, "magnetic_order": "none"}, "notes_on_the_results": {"notes": ["Within 1.5 eV of the Fermi level the density of states, per eV and atom and averaged over about 0.1 eV, is highest (0.69) at −0.95 eV. It stays above half of that from −1.43 to −0.63 eV. Unaveraged, it is under 0.002, as in a gap or a very light band, from about +0.58 to +0.88 eV."]}, "run_times": {"this_property": ["Our DFT code, r²SCAN+rVV10 single point with density of states (11 atoms, 9×9×9 k-mesh, 17×17×17 k-mesh for the density of states): 41 s on 16 vCPUs (AMD EPYC)."]}}